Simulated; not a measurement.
{"formula": "La2GaSb4", "space_group": "P-4m2", "property": "optical response and colour of a metal", "method": {"name": "r²SCAN+rVV10", "program": "dft", "known_error": "In our tests on 21 metals, its reflectance near 633 nm missed the measured one by 4 percentage points in the median, but by 19 to 28 in copper, TiN and AuAl₂, and in an earlier test by 38 in VN."}, "notes": ["The spectrum is that of independent particles, without local fields or spin–orbit coupling. The free electrons' damping isn't calculated, but taken as 0.1 eV. The transitions between bands are smeared by 0.1 eV, and their lifetimes, which would smooth peaks and dips, are left out.", "A reflectance is a flat surface's at normal incidence, and the colour is that of its mirror reflection in daylight. They and ε are means over polarisations. The film is free-standing and has that mean ε, and the sunlight is AM1.5G. The sphere is far smaller than the wavelength, and a value for a range is a mean over photon energy. The dip is the lowest clear local minimum from 390 to 750 nm, and its place is only rough.", "r²SCAN+rVV10 misplaces the f levels of La, so the transitions from or to them are unreliable.", "The lowest plasmon is taken as the first energy at which ε₁ rises through zero with an ε₂ under 2, or under 5 if that zero is sharp. The strongest peak of energy loss can lie far higher. Over 8 eV ε₁ often grazes zero, so the plasmon can be many eV wide, and another zero could have counted. Its energy hasn't been tested against measurement."], "values": {"unscreened_plasma_energy_of_free_electrons_eV": 4.13, "least_unscreened_plasma_energy_over_polarisations_eV": 1.28, "polarisation_of_plasmon_and_onset": "across c", "lowest_plasmon_eV": 14.29, "interband_onset_eV": null, "reflectance_percent": {"450 nm": 48, "550 nm": 47, "633 nm": 43, "650 nm": 43}, "permittivity_at_633_nm": {"ε1": 10, "ε2": 14}, "dip_in_reflectance": {"wavelength_nm": 670, "reflectance_percent": 42}, "interband_ε2": {"0.5 eV": 34, "0.75 eV": 18, "1 eV": 14, "1.25 eV": 12, "1.5 eV": 12, "2 eV": 14, "3 eV": 16, "5 eV": 8.7}, "colour_CIELAB": {"L*": 74, "a*": -3, "b*": -2, "C*": 3}, "sunlight_absorbed_by_an_opaque_piece_percent": 49, "daylight_through_a_10_nm_film_percent": 25, "width_of_hyperbolic_range_eV": 0.28, "absorption_of_a_small_sphere_in_water_um2_per_um3": {"400 to 700 nm": 12, "700 to 1350 nm": 6.8}, "mean_interband_ε2_from_800_to_2500_nm": 16}, "structure": {"cell": {"a": 4.408, "c": 10.461}, "sites": [["La", "2g", 0, 0.5, 0.2595], ["Ga", "1a", 0, 0, 0], ["Sb", "1c", 0.5, 0.5, 0.5], ["Sb", "1d", 0, 0, 0.5], ["Sb", "2g", 0, 0.5, 0.8486]], "relaxed_in": "r²SCAN+rVV10", "starting_structure": "a calculated one from the Alexandria database"}, "ground_state": {"method": "r²SCAN+rVV10", "program": "dft", "energy_above_hull_meV_per_atom": 33, "magnetic_order": "none"}, "notes_on_the_results": {"notes": ["The free electrons' plasma energy is 4.13 eV (5.0 across c and 1.3 along c). The plasmon is given for light polarised across c, where the crystal conducts best. That polarisation's ε₁ first rises through zero at 1.43 eV, but with an ε₂ of 13 that is too damped to count as a plasmon. The lowest zero that is sharp, or has little loss, is the plasmon at 14.29 eV.", "Up to 8 eV, the mean ε₂ of the transitions between bands has a local peak of 20 at 2.5 eV. For light polarised across c, the ε₂ of the transitions between bands is already over 1 at 0.3 eV, the lowest energy that is looked at, so no onset is given. A clear window, in which it stays under 1 just above the plasmon, is looked for only where the plasmon lies under 5 eV.", "The absorption of a small sphere of it in water has no strong, clear peak between 0.5 and 5 eV, but rises to 62 μm² per μm³ by 5 eV. The sphere's plasmon needs ε₁ near −3.5 and a small ε₂.", "From 0.61 eV to 0.89 eV the crystal is hyperbolic: ε₁ is negative for one polarisation and positive for another, and in both larger in size than ε₂. The loss matters least at 0.70 eV, where ε is −42 + 32i across c and 14 + 11i along c. Its lower end is set by the positive ε₁, and just beyond it ε is 13 + 13i along c. Its upper end is set by the negative ε₁, and just beyond it ε is −21 + 22i across c."]}, "run_times": {"this_property": ["r²SCAN+rVV10 single point with independent-particle optics (7 atoms, 294 k-points, 147-point k-mesh for the optics, 129 bands, k·p interpolation between the k-points): 77 s on 4 vCPUs (AMD EPYC)."]}}